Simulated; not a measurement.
{"formula": "Ba3SbN", "space_group": "P6_3/mmc", "property": "surface energy and band edges", "of": {"face": "(1 0 -1 1)", "terminations": ["half a plane of Ba, with N at 0.42 Å beneath it as cut", "half a plane of Ba, with BaSb at 1.55 Å beneath it as cut"]}, "method": {"name": "r²SCAN+rVV10 on a slab", "program": "dft"}, "notes": ["The cut leaves half of one plane on each side, and a face that ends in a whole plane can have very different values.", "The cut breaks 14.3 Ba–Sb (3.77 to 4.01 Å) and 4.3 Ba–N (2.67 Å) bonds per nm², for the two new faces together.", "The slab's two sides differ, so its energy and stress are their means, and any pair of numbers is in the order of the terminations.", "The slab is bare and stoichiometric. A learned potential (PET-OMat) chose its cut.", "The values leave out spin–orbit coupling.", "The remaining notes are on the crystal's structure and ground state.", "Without spin–orbit coupling, a narrow gap in r²SCAN+rVV10 of a compound of Sb, Te, Hg or Tl can be too wide as well as too narrow."], "caution": "Some of these results are doubtful; see the notes after them.", "structure": {"cell": {"a": 7.529, "c": 6.627}, "sites": [["Ba", "6h", 0.8396, 0.6792, 0.25], ["Sb", "2c", "1/3", "2/3", 0.25], ["N", "2a", 0, 0, 0]], "relaxed_in": "r²SCAN+rVV10", "starting_structure": "a calculated one from the Materials Project", "slab": {"atoms": 50, "thickness_A": 23.2, "surface_cell": {"a": 7.53, "b": 10.03, "gamma": 68.0}}}, "values": {"mean_surface_energy_J_per_m2": null, "ionisation_energy_eV": null, "electron_affinity_eV": null}, "ground_state": {"method": "r²SCAN+rVV10", "program": "dft", "energy_above_hull_meV_per_atom": 0, "magnetic_order": "none"}, "notes_on_the_results": {"notes": ["As cut, the slab has an electric field inside, from a polar cut or from charge that passes between its sides, and it wasn't relaxed. Another termination of this face needn't have one. Such a field tilts a slab's levels, and makes its energy depend on its thickness. So its figures are unreliable, and none is given as a value.", "The remaining notes are on the crystal's structure and ground state.", "Learned potentials relaxed some other structures of this formula and put them higher, and DFT didn't calculate them, so one may still be lower."], "on_the_method": {"known_error": "None applies, since it gives no value."}}, "run_times": {"this_property": ["The learned potential PET-OMat, first guess at the structure, which DFT may not use (10 atoms): 13 s on 4 vCPUs (Intel Xeon).", "The learned potential PET-OMat, screening and relaxations of candidate slabs, 3 runs (at most 128 atoms): from 40 s (1 face) to 4.1 min (12 faces) on 16 vCPUs (Intel Xeon), summing to 6.0 min.", "r²SCAN+rVV10 relaxation in a fixed cell, 6 runs (cell with vacuum): from 14 s (20 atoms, 9 k-points, 5 steps) to 3.1 min (100 atoms, 6 k-points, 7 steps) on 16 vCPUs (AMD EPYC), summing to 6.2 min.", "r²SCAN+rVV10 single point, 12 runs: from 10 s (30 atoms, 6 k-points, cell with vacuum) to 3.8 min (50 atoms, 48 k-points, cell with vacuum) on 16 vCPUs (AMD EPYC), summing to 9.8 min.", "r²SCAN+rVV10 single point, 4 runs: from 9 s (10 atoms, 135 k-points) to 21 s (10 atoms, 120 k-points) on 4 vCPUs (AMD EPYC), summing to 59 s.", "r²SCAN+rVV10 single point with band energies, 3 runs (cell with vacuum): from 37 s (30 atoms, 20 k-points, bands at 16 k-points) to 4.4 min (100 atoms, 6 k-points, bands at 14 k-points) on 16 vCPUs (AMD EPYC), summing to 6.0 min.", "r²SCAN+rVV10 single point with band energies, 2 runs (10 atoms, bands at 1 k-point): 10 s (4×4×4 k-mesh) and 10 s (36 k-points) on 4 vCPUs (AMD EPYC).", "HSE06 single point with band energies (10 atoms, 4×4×4 k-mesh, bands at 2 k-points): 32 s on 16 vCPUs (AMD EPYC).", "HSE06 single point, 3 runs (cell with vacuum): from 31 s (20 atoms, 9 k-points) to 4.5 min (60 atoms, 4 k-points) on 16 vCPUs (AMD EPYC), summing to 6.3 min.", "Together these used 9.4 vCPU-hours.", "These runs were for 4 cuts of its faces together."]}}